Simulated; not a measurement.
{"formula": "YRu", "space_group": "P6_3/mmc", "property": "plasma frequency and Fermi velocity", "method": {"name": "r²SCAN", "program": "The DFT code and BoltzTraP2 26.3.1", "known_error": "In our tests on 28 metals, its plasma frequencies missed the measured ones by 13% in the median and were mostly too high, most of all in the magnets Fe and FeSn, at 1.7 and 2.6 times the measured."}, "notes": ["BoltzTraP2 interpolated the bands from 440 irreducible k-points. The sums over the Fermi surface are at 300 K, without spin–orbit coupling. The plasma frequency is Drude's, unscreened. All electrons are taken to have one mean free path λ, which isn't calculated. Correlations that make electrons heavier are left out."], "structure": {"cell": {"a": 4.711, "c": 4.779}, "sites": [["Y", "2c", "1/3", "2/3", 0.25], ["Ru", "2a", 0, 0, 0]], "relaxed_in": "r²SCAN", "starting_structure": "a calculated one from the Open Quantum Materials Database"}, "values": {"plasma_frequency_eV": 5.3, "rms_fermi_velocity_1e5_m_per_s": 7.96, "resistivity_times_mean_free_path_1e-16_ohm_m2": 15.1, "lowest_plasma_frequency_eV": 2.66, "highest_plasma_frequency_eV": 8.38, "resistivity_times_mean_free_path_along_best_axis_1e-16_ohm_m2": 6.62, "resistivity_times_mean_free_path_along_worst_axis_1e-16_ohm_m2": 41.4}, "ground_state": {"method": "r²SCAN", "program": "dft", "energy_above_hull_meV_per_atom": 42, "magnetic_order": "none"}, "notes_on_the_results": {"notes": ["The plasma frequency is 2.66 eV in the ab plane and 8.38 along c, with a root mean square of 5.30. On their own k-mesh, these sums have 0.39 states per eV and atom at the Fermi level.", "The resistivity times λ is 41.4 × 10⁻¹⁶ Ω m² in the ab plane and 6.62 along c, with a harmonic mean of 15.1."]}, "run_times": {"this_property": ["r²SCAN single point with band energies, 5 runs (4 atoms, 648 k-points): from 12 s (bands at 84 k-points) to 22 s (bands at 320 k-points) on 4 vCPUs (Intel Xeon), summing to 77 s.", "BoltzTraP2, band interpolation and Boltzmann transport, 3 runs (4 atoms, 5 bands): from 7 s (192 irreducible k-points) to 8 s (440 irreducible k-points) on 4 vCPUs (AMD EPYC), summing to 23 s.", "Together these used 6.7 vCPU-minutes."]}}